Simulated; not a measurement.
{"formula": "K3La2BiS6", "space_group": "C2/m", "property": "effective masses", "method": {"name": "r²SCAN+rVV10 without spin–orbit coupling or phonons, as the bare bands' conductivity masses, averaged over each edge's carriers at 300 K", "program": "The DFT code and BoltzTraP2 26.3.1"}, "notes": ["A carrier's mass is the harmonic mean over directions.", "The distance to the next band is the least at one k-point, among the states within 0.1 eV of the edge.", "Spin–orbit coupling on its heavy atoms can change the masses markedly.", "Values are capped at 50 mₑ. A heavier mass is only rough, and the interpolation's noise can make it far too light.", "Coordinates of k are in the reciprocal axes of the conventional cell.", "The remaining notes are on the crystal's structure and ground state.", "Without spin–orbit coupling, the gap in r²SCAN+rVV10 of a compound of Pb, Bi or Po can be far wider than the real one, as it is in PbTe and Bi₂Te₃.", "With spin–orbit coupling a gap in r²SCAN+rVV10 is usually too narrow, so it needn't be nearer the real one than the gap without."], "caution": "Some of these results are doubtful; see the notes after them.", "structure": {"cell": {"a": 7.305, "b": 12.651, "c": 7.673, "beta": 108.49}, "sites": [["K", "2a", 0, 0, 0], ["K", "4g", 0, 0.3346, 0], ["La", "4h", 0, 0.1668, 0.5], ["Bi", "2d", 0, 0.5, 0.5], ["S", "4i", 0.2418, 0, 0.7124], ["S", "8j", 0.2355, 0.3355, 0.7131]], "relaxed_in": "r²SCAN+rVV10", "starting_structure": "a calculated one from the Alexandria database"}, "values": {"electron_mass_mₑ": 0.92, "electron_masses_by_direction_mₑ": {"at 5° from the normal to the ab plane": 0.71, "at 5° from a": 1.1, "along b": 1.1}, "electron_density_of_states_mass_mₑ": 2.1, "effective_density_of_conduction_states_at_300_K_per_cm3": 7.8e+19, "conduction_bottom_at": "zone-boundary point k = (0.5, 0.5, −0.5)", "distance_to_the_next_conduction_band_eV": 0.17, "hole_mass_mₑ": 3.0, "hole_masses_by_direction_mₑ": {"along a": 2.0, "along b": 2.1, "normal to the ab plane": "over 50"}, "hole_density_of_states_mass_mₑ": 11, "effective_density_of_valence_states_at_300_K_per_cm3": 8.7e+20, "valence_top_at": "near k = (0.25, 0.06, 0)", "distance_to_the_next_valence_band_eV": 0.19}, "ground_state": {"method": "r²SCAN+rVV10", "program": "dft", "energy_above_hull_meV_per_atom": 0, "magnetic_order": "none"}, "notes_on_the_results": {"notes": ["The valence band comes within 0.02 eV of its top at a point near k = (0.1, 0.37, −0.14) too.", "Holes, whose edge lies at a point near k = (0.25, 0.06, 0): 2.01 mₑ along a, 2.10 along b and 70 normal to the ab plane, with a harmonic mean of 3.03. Their band comes within 0.02 eV of that edge at a point near k = (0.1, 0.37, −0.14). Their density-of-states mass, with all bands and valleys, is 10.7 mₑ. At the edge's own wavevector, the next band lies 0.35 eV lower. Among the states within 0.1 eV of the edge, that vertical distance falls to about 0.19 eV."], "on_the_method": {"known_error": "We have no test on bands as narrow as its holes', whose masses depend strongly on the functional, and whose real carriers often hop as small polarons."}}, "run_times": {"this_property": ["r²SCAN+rVV10 single point with band energies, 6 runs (12 atoms, 30 k-points): from 7 s (bands at 49 k-points) to 29 s (bands at 320 k-points) on 16 vCPUs, summing to 1.9 min.", "r²SCAN+rVV10 single point with band energies (12 atoms, 30 k-points, bands at 1 k-point): 11 s on 4 vCPUs (Intel Xeon).", "BoltzTraP2, band interpolation and Boltzmann transport (12 atoms, 7 bands, 602 irreducible k-points): 36 s on 4 vCPUs (AMD EPYC).", "Together these used 34 vCPU-minutes."]}}